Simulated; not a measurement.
{"formula": "Ba3P3O10Cl", "space_group": "Pca2_1", "property": "the gap in a hybrid whose share of exact exchange follows the crystal's screening", "method": {"name": "a dielectric-dependent hybrid, starting from the crystal as relaxed in r²SCAN", "program": "dft", "run_in": "DD-r²SCANH with spin–orbit coupling", "in_general": "DD-r²SCANH is r²SCAN with a share 1/ε∞ of exact exchange at every range. Elements beyond Ni bring spin–orbit coupling, except beside some lanthanides. Zero-point motion, narrowing wide gaps by up to 1 eV, is omitted. Allowing for both, over 39 solids (Riemelmoser et al., 2026, Nat. Commun. 17, 8323) its mean error was 0.1 eV for gaps under 4.5 eV and 0.4 above. HSE06 rivals it only below 2 eV. The DFT code gives the permittivity and the levels, and our own scripts find the band edges among them.", "caveats": ["This hybrid has no fitted number, but its authors chose r²SCAN as its base by agreement with measured band gaps, and this crystal may have been among those compared."]}, "notes": ["The DFT code calculated the crystal as relaxed in r²SCAN, with no atom moved, in the dielectric-dependent hybrid DD-r²SCANH, which here is r²SCAN with 36.8% exact exchange at every range."], "values": {"band_gap_by_DD-r²SCANH_in_eV": 9.11, "excess_of_the_least_direct_gap_over_the_band_gap_by_DD-r²SCANH_in_eV": 0, "electronic_permittivity_by_r²SCAN": 2.72}, "structure": {"cell": {"a": 14.265, "b": 5.607, "c": 14.203}, "sites": [["Ba", "4a", 0.0582, 0.0126, 0], ["Ba", "4a", 0.1838, 0.5013, 0.4265], ["Ba", "4a", 0.2027, 0.9981, 0.7127], ["P", "4a", 0.0327, 0.4997, 0.6537], ["P", "4a", 0.0833, 0.5132, 0.8605], ["P", "4a", 0.1789, 0.4904, 0.1306], ["O", "4a", 0.0085, 0.5159, 0.9361], ["O", "4a", 0.0243, 0.5377, 0.7637], ["O", "4a", 0.0484, 0.2415, 0.6315], ["O", "4a", 0.0686, 0.4099, 0.1247], ["O", "4a", 0.0988, 0.6769, 0.6103], ["O", "4a", 0.1381, 0.2809, 0.8577], ["O", "4a", 0.1469, 0.731, 0.8652], ["O", "4a", 0.1864, 0.7347, 0.0854], ["O", "4a", 0.2096, 0.4855, 0.2322], ["O", "4a", 0.2219, 0.2904, 0.072], ["Cl", "4a", 0.1204, 0.9979, 0.3605]], "relaxed_in": "r²SCAN", "starting_structure": "a measured one from the Crystallography Open Database"}, "notes_on_the_results": {"notes": ["That share is the inverse of the electronic permittivity, which by perturbation theory in r²SCAN is 2.72, the mean of the principal values 2.70, 2.70 and 2.75.", "Band gap in DD-r²SCANH, with spin–orbit coupling: 9.11 eV, direct, at Γ. Without the coupling the band gap is the same."]}, "run_times": {"this_calculation": ["r²SCAN DFPT permittivity and Born charges with their ground state (68 atoms, 8 k-points, further k-points of its own for the field's response): 6.8 min on 16 vCPUs (Intel Xeon).", "r²SCAN-based global hybrid single point with band energies (68 atoms, 4 k-points, bands at 6 k-points): 7.2 min on 32 vCPUs (AMD EPYC).", "r²SCAN+SOC single point with band energies (68 atoms, 6 k-points, with a search for the band edges over many further k-points): 2.7 min on 16 vCPUs (AMD EPYC).", "r²SCAN-based global hybrid+SOC single point (68 atoms, 4 k-points): 99 min on 32 vCPUs (AMD EPYC).", "Together these used 59 vCPU-hours."]}}